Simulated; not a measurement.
{"formula": "CsAg2NbBr8", "space_group": "P-1", "property": "spin–orbit splittings at the band edges", "method": {"name": "r²SCAN with spin–orbit coupling", "program": "dft", "known_error": "In our tests on 11 semiconductors with no atom heavier than tellurium, r²SCAN's split-off energies were typically 5% under the measured ones (in Carrier and Wei, arXiv:cond-mat/0403409), while its gaps are usually too narrow, and its spin splittings have had only one test against measurement (Sakano et al., arXiv:1205.3005)."}, "notes": ["The bands, and so the gap, were made self-consistent with spin–orbit coupling, with no atom moved.", "The crystal has an inversion, which with time reversal keeps every level twofold, so no band's spins are split.", "Coordinates of k are in the reciprocal axes of the conventional cell.", "The remaining notes are on the crystal's structure and ground state.", "r²SCAN+rVV10 puts Cu's and Ag's filled d levels too high, so such a compound's gap is typically 1 to 2 eV too narrow, and can close."], "values": {"r²SCAN_gap_without_the_coupling_eV": 0.26, "r²SCAN_gap_with_the_coupling_eV": 0.25, "valence_top_at": "zone-boundary point k = (0.5, 0, −0.5)", "conduction_bottom_at": "zone-boundary point k = (0.5, 0, −0.5)", "valence_spin_splitting_meV": 0, "valence_spin_splitting_coefficient_α_eV_Å": 0, "conduction_spin_splitting_meV": 0, "conduction_spin_splitting_coefficient_α_eV_Å": 0}, "structure": {"cell": {"a": 6.545, "b": 7.416, "c": 8.685, "alpha": 105.88, "beta": 99.84, "gamma": 87.73}, "sites": [["Cs", "1a", 0, 0, 0], ["Ag", "2i", 0.4606, 0.5107, 0.1843], ["Nb", "1g", 0, 0.5, 0.5], ["Br", "2i", 0.0392, 0.5176, 0.2152], ["Br", "2i", 0.1923, 0.8051, 0.6184], ["Br", "2i", 0.3342, 0.3162, 0.5181], ["Br", "2i", 0.519, 0.7901, 0.055]], "relaxed_in": "r²SCAN+rVV10", "starting_structure": "a calculated one from the Alexandria database"}, "ground_state": {"method": "r²SCAN+rVV10", "program": "dft", "energy_above_hull_meV_per_atom": 79, "magnetic_order": "none"}, "notes_on_the_results": {"notes": ["Without the coupling, neither edge is a threefold level that lies clear of the other bands, so no split-off energy is given."]}, "run_times": {"this_property": ["r²SCAN single point (12 atoms, 24 k-points): 13 s on 4 vCPUs (Intel Xeon).", "r²SCAN single point (12 atoms, 112 k-points): 6 s on 16 vCPUs (AMD EPYC).", "r²SCAN single point with band energies, 2 runs (12 atoms, 60 k-points): 10 s (bands at 7 k-points) and 30 s (bands at 195 k-points) on 16 vCPUs (Intel Xeon).", "r²SCAN+SOC single point with band energies (12 atoms, 45 k-points, with a search for the band edges over many further k-points): 25 s on 16 vCPUs (Intel Xeon).", "Together these used 20 vCPU-minutes."]}}